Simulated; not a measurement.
{"formula": "KNa9Tl3", "space_group": "C2/m", "property": "orbital make-up of the electronic states", "method": {"name": "r²SCAN, with Löwdin's projections of the states", "program": "our DFT code", "known_error": "In our tests on 61 crystals, our DFT code and VASP agreed within 0.05 eV on a centre and 1 point on a share nine times in ten, but another choice of orbitals often changes a share by 10 to 60% of itself, and typically moves a centre by 0.1 eV, or by 0.3 for an early metal's d and 0.7 for a metal's p."}, "notes": ["Our DFT code projects the states on free atoms' orbitals, made orthogonal by Löwdin's method, and our own script averages over energy, so counts and shares are approximate.", "The values leave out spin–orbit coupling."], "caution": "Some of these results are doubtful; see the notes after them.", "structure": {"cell": {"a": 6.559, "b": 16.295, "c": 8.846, "beta": 111.8}, "sites": [["K", "2a", 0, 0, 0], ["Na", "2d", 0, 0.5, 0.5], ["Na", "8j", 0.1258, 0.3868, 0.2184], ["Na", "8j", 0.1537, 0.1749, 0.3338], ["Tl", "2c", 0, 0, 0.5], ["Tl", "4e", 0.25, 0.25, 0]], "relaxed_in": "r²SCAN", "starting_structure": "a calculated one from the Alexandria database"}, "values": {"filled_shells": null, "shares_at_the_fermi_level_percent": null}, "ground_state": {"method": "r²SCAN", "program": "our DFT code", "energy_above_hull_meV_per_atom": 15, "magnetic_order": "ferromagnetic", "kind_of_order_is_decided_in_this_method": false}, "notes_on_the_results": {"notes": ["A run for this analysis departs from the ground state's: a moment differs by 0.26 μB. So one of the two isn't converged, or they are in different states. For that reason its figures, which follow, don't count as the crystal's values. Filled states per atom, of the shells that this analysis covers, with their centre, and in brackets their mean energies around the 10% and the 90% mark: K 3p, 6.0 electrons at −15.83 eV (−15.87 to −15.79); Tl 6s, 1.7 electrons at −6.35 eV (−7.61 to −3.48); Tl 6p, 2.6 electrons at −1.12 eV (−3.25 to −0.21). Energies are from the Fermi level, and states are counted down to −17 eV. A shell may have gaps between its marks, and a little weight in a distant band can pull either one far out.", "A run for this analysis departs from the ground state's: a moment differs by 0.26 μB. So one of the two isn't converged, or they are in different states. For that reason its figures, which follow, don't count as the crystal's values. States at the Fermi level, per eV and per atom of each element: Tl 6s 0.058 and Tl 6p 1.082. So the states there are 3% Tl 6s, 60% Tl 6p and 37% in other orbitals. All the states, of both spins, per eV and atom: 0.417 at the Fermi level. Below it they average 0.448 over 0.3 eV and 0.435 over 1.5 eV, and above it 0.476 and 0.432. Within 1.5 eV of the Fermi level, and averaged over about 0.1 eV, that density is highest (0.57) at +0.75 eV. It is lowest (0.29) at −1.15 eV. The empty d shell of K isn't projected on, though those of Ca, Sr and Ba are. So the other atoms' figures take in part of that weight, and can read up to about a fifth higher than they would beside one of those three.", "The remaining notes are on the crystal's structure and ground state.", "The magnetic order is undecided, since no order with opposed spins was tried. DFT often gives a metal weak moments that the real one lacks, so this one's may not be real."]}, "run_times": {"this_property": ["Our DFT code, r²SCAN single point with density of states, 4 runs (13 atoms, 1,152-point k-mesh for the density of states, spin-polarised): from 3.1 min (180 k-points) to 8.6 min (700 k-points) on 16 vCPUs (Intel Xeon), summing to 23 min."]}}